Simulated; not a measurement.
{"formula": "Tl4SeS2", "space_group": "Cmcm", "property": "optical response and colour of a metal", "method": {"name": "r²SCAN+rVV10", "program": "dft", "known_error": "In our tests on 21 metals, its reflectance near 633 nm missed the measured one by 4 percentage points in the median, but by 19 to 28 in copper, TiN and AuAl₂, and in an earlier test by 38 in VN."}, "notes": ["The spectrum is that of independent particles, without local fields or spin–orbit coupling. The free electrons' damping isn't calculated, but taken as 0.1 eV. The transitions between bands are smeared by 0.1 eV, and their lifetimes, which would smooth peaks and dips, are left out.", "A reflectance is a flat surface's at normal incidence, and the colour is that of its mirror reflection in daylight. They and ε are means over polarisations. The film is free-standing and has that mean ε, and the sunlight is AM1.5G. The sphere is far smaller than the wavelength, and a value for a range is a mean over photon energy. The dip is the lowest clear local minimum from 390 to 750 nm, and its place is only rough."], "caution": "Some of these results are doubtful; see the notes after them.", "structure": {"cell": {"a": 4.288, "b": 14.472, "c": 13.226}, "sites": [["Tl", "4a", 0, 0, 0], ["Tl", "4c", 0, 0.4455, 0.25], ["Tl", "8f", 0, 0.2839, 0.6231], ["Se", "4c", 0, 0.0602, 0.25], ["S", "8f", 0, 0.3533, 0.0848]], "relaxed_in": "r²SCAN+rVV10", "starting_structure": "a calculated one from the Alexandria database"}, "values": {"unscreened_plasma_energy_of_free_electrons_eV": null, "polarisation_of_plasmon_and_onset": "none, as they are those of the mean ε", "lowest_plasmon_eV": null, "interband_onset_eV": null, "reflectance_percent": {"450 nm": 31, "550 nm": 32, "633 nm": 34, "650 nm": 34}, "permittivity_at_633_nm": {"ε1": 10, "ε2": 8.0}, "dip_in_reflectance": {"wavelength_nm": 500, "reflectance_percent": 30}, "interband_ε2": {"0.5 eV": 6.9, "0.75 eV": 6.0, "1 eV": 7.6, "1.25 eV": 5.9, "1.5 eV": 6.9, "2 eV": 8.3, "3 eV": 8.2, "5 eV": 9.5}, "colour_CIELAB": {"L*": 64, "a*": 3, "b*": 2, "C*": 3}, "sunlight_absorbed_by_an_opaque_piece_percent": 67, "daylight_through_a_10_nm_film_percent": 46, "width_of_hyperbolic_range_eV": 0.0, "absorption_of_a_small_sphere_in_water_um2_per_um3": {"400 to 700 nm": 9.8, "700 to 1350 nm": 4.0}, "mean_interband_ε2_from_800_to_2500_nm": 6.5}, "ground_state": {"method": "r²SCAN+rVV10", "program": "dft", "energy_above_hull_meV_per_atom": 19, "magnetic_order": "none"}, "notes_on_the_results": {"notes": ["In this method it is a semimetal, whose few free carriers depend on how the Fermi level is smeared. Their plasma energy comes out about 0.4 eV (0.3 along a, 0.4 along b and 0.4 along c), which is too rough to count as a value, and the plasmon gets none either.", "Up to 8 eV, the mean ε₂ of the transitions between bands has local peaks of 8.5 at 2.1 eV and 11 at 4.4 eV. It is already over 1 at 0.3 eV, the lowest energy that is looked at, so no onset is given.", "The absorption of a small sphere of it in water has no strong, clear peak between 0.5 and 5 eV, but rises to 50 μm² per μm³ by 5 eV. The sphere's plasmon needs ε₁ near −3.5 and a small ε₂.", "From 4.81 eV to 5.21 eV, ε₁ is negative for one polarisation and positive for another, and that is the widest of several such stretches. But to count as hyperbolic it has to be larger in size than ε₂ in both, and no such range is 0.05 eV wide. Within that stretch it comes nearest at 4.94 eV, where ε is 1.4 + 10i along a, 0.99 + 10i along b and −1.2 + 8.7i along c.", "The remaining notes are on the crystal's structure and ground state.", "The ground state's bands, in r²SCAN+rVV10, touch or overlap only slightly, and that functional can close a real gap."]}, "run_times": {"this_property": ["r²SCAN+rVV10 single point with independent-particle optics (14 atoms, 180 k-points, 90-point k-mesh for the optics, 191 bands, k·p interpolation between the k-points): 44 s on 16 vCPUs (Intel Xeon)."]}}